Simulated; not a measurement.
{"material": "β-Al₁.₅In₀.₅O₃/β-Ga₂O₃ on β-Al₀.₅In₀.₂₅Ga₁.₂₅O₃(010)", "family": "junctions of β-Ga₂O₃'s alloys", "design": {"substrate": "beta-Al0.5In0.25Ga1.25O3", "face": "010", "first": "beta-Al1.5In0.5O3", "second": "beta-Ga2O3"}, "junction": "β-Al₁.₅In₀.₅O₃/β-Ga₂O₃ on β-Al₀.₅In₀.₂₅Ga₁.₂₅O₃(010)", "structure": "β-gallia", "substrate": "β-Al₀.₅In₀.₂₅Ga₁.₂₅O₃", "face": "(010)", "method": {"program": "dft", "version": "0.2.0 for most permittivities and relaxations of superlattices", "settings": "PAW at 520 eV. Each layer is relaxed in r²SCAN as a strained bulk crystal. Its band edges are those of a dielectric-dependent hybrid, which is PBE0 with its share of exact exchange set once to the inverse of the layer's electronic permittivity in r²SCAN. r²SCAN adds the shifts from a finer k-mesh and from spin–orbit coupling. The potentials at the atoms of an r²SCAN superlattice line up the two layers, whose middles are held while the interfaces relax, and the barriers are the mean of its two interfaces'."}, "check_against_measurements": {"summary": "The barrier for electrons was compared with 10 measured junctions of β-(Al,Ga)₂O₃ on β-Ga₂O₃ (Bhuiyan et al., 2020, 2021 and 2023; Wakabayashi et al., 2018), each a valence offset from photoemission plus measured gaps, with up to 52% Al, which was rounded to eighths. Its mean error was 0.07 eV in a value and 0.12 eV in a change between two junctions, but nine of the ten come from one laboratory and are uncertain by 0.15 to 0.2 eV, and four are on (100), which isn't offered here since its calculated value depends by up to 0.2 eV on where the alloy's cell is cut. The barrier for holes, on which the type of alignment rests, failed its check, and the face's effect, alloys with In or more Al, other substrates and the gaps are unchecked.", "properties": {"barrier for electrons": {"bar": "met", "least_change_taken_as_resolved": "0.2 eV"}}, "failed": {"barrier for holes": "an error in a change of 0.133 eV, against a bar of 0.06 and 0.125 for predicting no change"}}, "warnings": "An alloy is one small ordered cell, the interfaces are undoped, and the atoms don't vibrate. Whether a layer could be grown, or would relax its strain, separate or take another structure, is untested.", "definitions": "The barrier for electrons is the second layer's conduction edge less the first's, and that for holes is the first's valence edge less the second's. Of the four methods, the last is the result, and the only one that the check against measurements speaks of. The substrate only sets the lattice in the plane. Strain is positive under tension, against a lattice that in an alloy is interpolated linearly between calculated ones.", "barriers_from_the_first_layer_into_the_second_eV": {"r²SCAN": {"electrons": -0.788, "holes": 0.119}, "HSE06": {"electrons": -0.663, "holes": 0.083}, "dielectric-dependent hybrid": {"electrons": -0.822, "holes": -0.232}, "that hybrid with spin–orbit coupling": {"electrons": -0.823, "holes": -0.233}}, "calculated_alignment": "straddling (type I)", "layers": [{"material": "β-Al₁.₅In₀.₅O₃", "is_an_ordered_model_of_an_alloy": true, "strains_along_the_cell_vectors_in_the_plane_percent": [0.73, 0.33], "principal_strains_in_the_plane_percent": [0.07, 0.84], "strain_along_the_growth_percent": 0.3, "mean_bonds_A": {"In–O": 2.143, "Al–O": 1.973, "Al–O in tetrahedra": 1.778}, "electronic_permittivity_r2scan": 3.22, "share_of_exact_exchange": 0.31, "orbitals_of_the_edges_r2scan": {"valence": {"O 2p": 0.969, "Al 3p": 0.02}, "conduction": {"O 2s": 0.281, "O 2p": 0.092, "In 5s": 0.321, "In 5p": 0.02, "Al 3s": 0.277, "Al 3p": 0.008}}, "gap_eV": {"r²SCAN": 3.646, "HSE06": 4.703, "dielectric-dependent hybrid": 6.047, "that hybrid with spin–orbit coupling": 6.049}, "structure_before_relaxing_A": {"symbols": ["O", "O", "O", "O", "O", "O", "O", "O", "O", "O", "O", "O", "In", "In", "Al", "Al", "Al", "Al", "Al", "Al"], "cell": [[5.814, 0.0, 0.0], [-2.852713, 11.989287, 0.0], [0.0, 0.0, 3.026747]], "positions": [[0.168842, 1.978232, 0.0], [2.779763, 2.074147, 0.0], [0.079252, 5.946686, 0.0], [2.882035, 6.042601, 0.0], [0.181524, 9.91514, 0.0], [2.792444, 10.011055, 0.0], [4.308391, 0.047957, 1.513374], [1.607881, 3.920497, 1.513374], [4.218801, 4.016411, 1.513374], [-1.257514, 7.972876, 1.513374], [1.353406, 8.06879, 1.513374], [-1.347104, 11.94133, 1.513374], [3.018482, 4.076358, 0.0], [-0.057195, 7.912929, 0.0], [1.369162, 1.918286, 1.513374], [1.592125, 10.071001, 1.513374], [4.365386, 1.079036, 0.0], [-1.404099, 10.910251, 0.0], [0.022258, 4.915608, 1.513374], [2.939029, 7.073679, 1.513374]]}, "structure_after_relaxing_A": {"symbols": ["O", "O", "O", "O", "O", "O", "O", "O", "O", "O", "O", "O", "In", "In", "Al", "Al", "Al", "Al", "Al", "Al"], "cell": [[5.814, 0.0, 0.0], [-2.852713, 11.989287, 0.0], [0.0, 0.0, 3.044163]], "positions": [[0.158367, 1.757376, -0.0], [2.741766, 1.876585, 0.0], [0.122688, 5.743434, 0.0], [2.838598, 6.245853, -0.0], [0.219521, 10.112702, -0.0], [2.80292, 10.231911, 0.0], [4.318795, 0.102429, 1.522082], [1.422975, 3.721953, 1.522082], [4.331312, 3.99479, 1.522082], [-1.370025, 7.994497, 1.522082], [1.538312, 8.267334, 1.522082], [-1.357508, 11.886858, 1.522082], [2.933753, 4.059586, 0.0], [0.027533, 7.929701, -0.0], [1.315767, 1.74187, 1.522082], [1.64552, 10.247417, 1.522082], [4.347233, 1.012528, 0.0], [-1.385946, 10.976759, 0.0], [0.02805, 4.82409, 1.522082], [2.933237, 7.165197, 1.522082]]}}, {"material": "β-Ga₂O₃", "is_an_ordered_model_of_an_alloy": false, "strains_along_the_cell_vectors_in_the_plane_percent": [0.09, 0.57], "principal_strains_in_the_plane_percent": [-0.04, 0.88], "strain_along_the_growth_percent": -0.29, "mean_bonds_A": {"Ga–O": 2.001, "Ga–O in tetrahedra": 1.846}, "electronic_permittivity_r2scan": 3.78, "share_of_exact_exchange": 0.265, "orbitals_of_the_edges_r2scan": {"valence": {"O 2p": 0.986, "Ga 4p": 0.006, "Ga 3d": 0.007}, "conduction": {"O 2s": 0.317, "O 2p": 0.009, "Ga 4s": 0.661, "Ga 4p": 0.013}}, "gap_eV": {"r²SCAN": 2.977, "HSE06": 4.124, "dielectric-dependent hybrid": 4.993, "that hybrid with spin–orbit coupling": 4.993}, "structure_before_relaxing_A": {"symbols": ["O", "O", "O", "O", "O", "O", "O", "O", "O", "O", "O", "O", "Ga", "Ga", "Ga", "Ga", "Ga", "Ga", "Ga", "Ga"], "cell": [[5.814, 0.0, 0.0], [-2.852713, 11.989287, 0.0], [0.0, 0.0, 3.031392]], "positions": [[0.168842, 1.978232, 0.0], [2.779763, 2.074147, 0.0], [0.079252, 5.946686, 0.0], [2.882035, 6.042601, 0.0], [0.181524, 9.91514, 0.0], [2.792444, 10.011055, 0.0], [4.308391, 0.047957, 1.515696], [1.607881, 3.920497, 1.515696], [4.218801, 4.016411, 1.515696], [-1.257514, 7.972876, 1.515696], [1.353406, 8.06879, 1.515696], [-1.347104, 11.94133, 1.515696], [3.018482, 4.076358, 0.0], [-0.057195, 7.912929, 0.0], [1.369162, 1.918286, 1.515696], [1.592125, 10.071001, 1.515696], [4.365386, 1.079036, 0.0], [-1.404099, 10.910251, 0.0], [0.022258, 4.915608, 1.515696], [2.939029, 7.073679, 1.515696]]}, "structure_after_relaxing_A": {"symbols": ["O", "O", "O", "O", "O", "O", "O", "O", "O", "O", "O", "O", "Ga", "Ga", "Ga", "Ga", "Ga", "Ga", "Ga", "Ga"], "cell": [[5.814, 0.0, 0.0], [-2.852713, 11.989287, 0.0], [0.0, 0.0, 3.030202]], "positions": [[0.165378, 1.960972, -0.0], [2.786374, 2.08169, -0.0], [0.075015, 5.95432, -0.0], [2.886272, 6.034967, 0.0], [0.174913, 9.907597, -0.0], [2.795909, 10.028315, 0.0], [4.312629, 0.040323, 1.515101], [1.601269, 3.912953, 1.515101], [4.222266, 4.033672, 1.515101], [-1.260979, 7.955615, 1.515101], [1.360018, 8.076334, 1.515101], [-1.351342, 11.948964, 1.515101], [3.008225, 4.09152, -0.0], [-0.046938, 7.897767, -0.0], [1.379418, 1.903123, 1.515101], [1.581868, 10.086164, 1.515101], [4.36685, 1.080114, 0.0], [-1.405563, 10.909173, -0.0], [0.020794, 4.91453, 1.515101], [2.940493, 7.074757, 1.515101]]}}], "superlattice": {"thicknesses_A": {"β-Al₁.₅In₀.₅O₃": 10.7, "β-Ga₂O₃": 10.6}, "atoms_held": [2, 5, 9, 12, 16, 19, 22, 25, 29, 32, 36, 39, 44, 47, 50, 53, 58, 61, 64, 67, 71, 74, 78, 81, 85, 88, 93, 96, 100, 103, 107, 110, 113, 116, 121, 124, 127, 130, 135, 138], "structure_before_relaxing_A": {"symbols": ["O", "O", "O", "O", "O", "O", "O", "O", "O", "O", "O", "O", "O", "O", "O", "O", "O", "O", "O", "O", "O", "O", "O", "O", "O", "O", "O", "O", "O", "O", "O", "O", "O", "O", "O", "O", "O", "O", "O", "O", "O", "O", "In", "In", "In", "In", "In", "In", "In", "Al", "Al", "Al", "Al", "Al", "Al", "Al", "Al", "Al", "Al", "Al", "Al", "Al", "Al", "Al", "Al", "Al", "Al", "Al", "Al", "Al", "O", "O", "O", "O", "O", "O", "O", "O", "O", "O", "O", "O", "O", "O", "O", "O", "O", "O", "O", "O", "O", "O", "O", "O", "O", "O", "O", "O", "O", "O", "O", "O", "O", "O", "O", "O", "O", "O", "O", "O", "O", "O", "Ga", "Ga", "Ga", "Ga", "Ga", "Ga", "Ga", "Ga", "Ga", "Ga", "Ga", "Ga", "Ga", "Ga", "Ga", "Ga", "Ga", "Ga", "Ga", "Ga", "Ga", "Ga", "Ga", "Ga", "Ga", "Ga", "Ga", "Ga"], "cell": [[5.814, 0.0, 0.0], [-2.852713, 11.989287, 0.0], [0.0, 0.0, 21.260278]], "positions": [[0.158367, 1.757376, -0.0], [0.158367, 1.757376, 3.044163], [0.158367, 1.757376, 6.088326], [0.158367, 1.757376, 9.132489], [2.741766, 1.876585, 3.044163], [2.741766, 1.876585, 6.088326], [2.741766, 1.876585, 9.132489], [0.122688, 5.743434, -0.0], [0.122688, 5.743434, 3.044163], [0.122688, 5.743434, 6.088326], [0.122688, 5.743434, 9.132489], [2.838598, 6.245853, 3.044163], [2.838598, 6.245853, 6.088326], [2.838598, 6.245853, 9.132489], [0.219521, 10.112702, -0.0], [0.219521, 10.112702, 3.044163], [0.219521, 10.112702, 6.088326], [0.219521, 10.112702, 9.132489], [2.80292, 10.231911, 3.044163], [2.80292, 10.231911, 6.088326], [2.80292, 10.231911, 9.132489], [4.318795, 0.102429, 1.522082], [4.318795, 0.102429, 4.566245], [4.318795, 0.102429, 7.610408], [1.422975, 3.721953, 1.522082], [1.422975, 3.721953, 4.566245], [1.422975, 3.721953, 7.610408], [1.422975, 3.721953, 10.654571], [4.331312, 3.99479, 1.522082], [4.331312, 3.99479, 4.566245], [4.331312, 3.99479, 7.610408], [-1.370025, 7.994497, 1.522082], [-1.370025, 7.994497, 4.566245], [-1.370025, 7.994497, 7.610408], [-1.370025, 7.994497, 10.654571], [1.538312, 8.267334, 1.522082], [1.538312, 8.267334, 4.566245], [1.538312, 8.267334, 7.610408], [-1.357508, 11.886858, 1.522082], [-1.357508, 11.886858, 4.566245], [-1.357508, 11.886858, 7.610408], [-1.357508, 11.886858, 10.654571], [2.933753, 4.059586, -0.0], [2.933753, 4.059586, 3.044163], [2.933753, 4.059586, 6.088326], [2.933753, 4.059586, 9.132489], [0.027533, 7.929701, 3.044163], [0.027533, 7.929701, 6.088326], [0.027533, 7.929701, 9.132489], [1.315767, 1.74187, 1.522082], [1.315767, 1.74187, 4.566245], [1.315767, 1.74187, 7.610408], [1.64552, 10.247417, 1.522082], [1.64552, 10.247417, 4.566245], [1.64552, 10.247417, 7.610408], [1.64552, 10.247417, 10.654571], [4.347233, 1.012528, -0.0], [4.347233, 1.012528, 3.044163], [4.347233, 1.012528, 6.088326], [4.347233, 1.012528, 9.132489], [-1.385946, 10.976759, 3.044163], [-1.385946, 10.976759, 6.088326], [-1.385946, 10.976759, 9.132489], [0.02805, 4.82409, 1.522082], [0.02805, 4.82409, 4.566245], [0.02805, 4.82409, 7.610408], [2.933237, 7.165197, 1.522082], [2.933237, 7.165197, 4.566245], [2.933237, 7.165197, 7.610408], [2.933237, 7.165197, 10.654571], [0.165378, 1.960972, 12.169672], [0.165378, 1.960972, 15.199874], [0.165378, 1.960972, 18.230075], [2.786374, 2.08169, 12.169672], [2.786374, 2.08169, 15.199874], [2.786374, 2.08169, 18.230075], [2.786374, 2.08169, 0.0], [0.075015, 5.95432, 12.169672], [0.075015, 5.95432, 15.199874], [0.075015, 5.95432, 18.230075], [2.886272, 6.034967, 12.169672], [2.886272, 6.034967, 15.199874], [2.886272, 6.034967, 18.230075], [2.886272, 6.034967, 0.0], [0.174913, 9.907597, 12.169672], [0.174913, 9.907597, 15.199874], [0.174913, 9.907597, 18.230075], [2.795909, 10.028315, 12.169672], [2.795909, 10.028315, 15.199874], [2.795909, 10.028315, 18.230075], [2.795909, 10.028315, 0.0], [4.312629, 0.040323, 10.65457], [4.312629, 0.040323, 13.684773], [4.312629, 0.040323, 16.714974], [4.312629, 0.040323, 19.745176], [1.601269, 3.912953, 13.684773], [1.601269, 3.912953, 16.714974], [1.601269, 3.912953, 19.745176], [4.222266, 4.033672, 10.65457], [4.222266, 4.033672, 13.684773], [4.222266, 4.033672, 16.714974], [4.222266, 4.033672, 19.745176], [-1.260979, 7.955615, 13.684773], [-1.260979, 7.955615, 16.714974], [-1.260979, 7.955615, 19.745176], [1.360018, 8.076334, 10.65457], [1.360018, 8.076334, 13.684773], [1.360018, 8.076334, 16.714974], [1.360018, 8.076334, 19.745176], [-1.351342, 11.948964, 13.684773], [-1.351342, 11.948964, 16.714974], [-1.351342, 11.948964, 19.745176], [3.008225, 4.09152, 12.169672], [3.008225, 4.09152, 15.199874], [3.008225, 4.09152, 18.230075], [-0.046938, 7.897767, 12.169672], [-0.046938, 7.897767, 15.199874], [-0.046938, 7.897767, 18.230075], [-0.046938, 7.897767, 0.0], [1.379418, 1.903123, 10.65457], [1.379418, 1.903123, 13.684773], [1.379418, 1.903123, 16.714974], [1.379418, 1.903123, 19.745176], [1.581868, 10.086164, 13.684773], [1.581868, 10.086164, 16.714974], [1.581868, 10.086164, 19.745176], [4.36685, 1.080114, 12.169672], [4.36685, 1.080114, 15.199874], [4.36685, 1.080114, 18.230075], [-1.405563, 10.909173, 12.169672], [-1.405563, 10.909173, 15.199874], [-1.405563, 10.909173, 18.230075], [-1.405563, 10.909173, 0.0], [0.020794, 4.91453, 10.65457], [0.020794, 4.91453, 13.684773], [0.020794, 4.91453, 16.714974], [0.020794, 4.91453, 19.745176], [2.940493, 7.074757, 13.684773], [2.940493, 7.074757, 16.714974], [2.940493, 7.074757, 19.745176]]}, "structure_after_relaxing_A": {"symbols": ["O", "O", "O", "O", "O", "O", "O", "O", "O", "O", "O", "O", "O", "O", "O", "O", "O", "O", "O", "O", "O", "O", "O", "O", "O", "O", "O", "O", "O", "O", "O", "O", "O", "O", "O", "O", "O", "O", "O", "O", "O", "O", "In", "In", "In", "In", "In", "In", "In", "Al", "Al", "Al", "Al", "Al", "Al", "Al", "Al", "Al", "Al", "Al", "Al", "Al", "Al", "Al", "Al", "Al", "Al", "Al", "Al", "Al", "O", "O", "O", "O", "O", "O", "O", "O", "O", "O", "O", "O", "O", "O", "O", "O", "O", "O", "O", "O", "O", "O", "O", "O", "O", "O", "O", "O", "O", "O", "O", "O", "O", "O", "O", "O", "O", "O", "O", "O", "O", "O", "Ga", "Ga", "Ga", "Ga", "Ga", "Ga", "Ga", "Ga", "Ga", "Ga", "Ga", "Ga", "Ga", "Ga", "Ga", "Ga", "Ga", "Ga", "Ga", "Ga", "Ga", "Ga", "Ga", "Ga", "Ga", "Ga", "Ga", "Ga"], "cell": [[5.814, 0.0, 0.0], [-2.852713, 11.989287, 0.0], [0.0, 0.0, 21.260278]], "positions": [[0.126998, 1.811874, 0.080438], [0.148095, 1.773414, 3.061592], [0.158367, 1.757376, 6.088326], [0.122354, 1.815023, 9.068089], [2.743257, 1.897584, 3.049926], [2.741766, 1.876585, 6.088326], [2.763173, 1.910368, 9.080523], [0.10871, 5.914996, 0.071434], [0.140124, 5.754669, 3.066307], [0.122688, 5.743434, 6.088326], [0.105185, 5.765159, 9.073517], [2.881095, 6.281051, 3.030151], [2.838598, 6.245853, 6.088326], [2.87406, 6.275975, 9.136679], [0.200843, 9.951427, 0.061663], [0.211748, 10.093763, 3.043811], [0.219521, 10.112702, 6.088326], [0.205474, 10.076961, 9.141977], [2.802171, 10.188574, 3.0514], [2.80292, 10.231911, 6.088326], [2.797886, 10.173416, 9.119147], [4.308003, 0.060863, 1.545432], [4.318795, 0.102429, 4.566245], [4.315058, 0.078242, 7.599037], [1.44198, 3.765537, 1.508159], [1.422975, 3.721953, 4.566245], [1.442736, 3.733957, 7.623048], [1.541431, 3.837864, 10.756236], [4.372989, 4.013257, 1.512442], [4.331312, 3.99479, 4.566245], [4.326545, 3.992642, 7.62311], [-1.302028, 7.979705, 1.381623], [-1.370025, 7.994497, 4.566245], [-1.372416, 8.021502, 7.622912], [-1.336571, 7.945373, 10.812631], [1.478993, 8.207818, 1.459121], [1.538312, 8.267334, 4.566245], [1.518568, 8.259497, 7.621988], [-1.361679, 11.926283, 1.590122], [-1.357508, 11.886858, 4.566245], [-1.362173, 11.889183, 7.609522], [-1.35406, 11.893761, 10.592255], [2.999542, 4.069703, -0.037609], [2.949792, 4.092565, 3.025264], [2.933753, 4.059586, 6.088326], [2.96899, 4.105297, 9.180166], [0.008682, 7.908955, 3.005325], [0.027533, 7.929701, 6.088326], [-0.012643, 7.904164, 9.191005], [1.324595, 1.787376, 1.56563], [1.315767, 1.74187, 4.566245], [1.332185, 1.762031, 7.589389], [1.595272, 10.181811, 1.563956], [1.64552, 10.247417, 4.566245], [1.638834, 10.216599, 7.593185], [1.598221, 10.164025, 10.608424], [4.344648, 1.012495, 0.056426], [4.341849, 1.01749, 3.048637], [4.347233, 1.012528, 6.088326], [4.340977, 1.010116, 9.099684], [-1.396372, 10.958754, 3.064437], [-1.385946, 10.976759, 6.088326], [-1.400556, 10.94338, 9.102869], [0.05314, 4.88215, 1.523168], [0.02805, 4.82409, 4.566245], [0.031575, 4.808308, 7.591651], [2.951882, 7.198676, 1.501038], [2.933237, 7.165197, 4.566245], [2.931299, 7.180234, 7.609197], [2.928757, 7.133535, 10.695801], [0.162968, 1.891785, 12.157836], [0.165378, 1.960972, 15.199874], [0.163817, 1.906071, 18.233744], [2.772137, 2.04684, 12.182297], [2.786374, 2.08169, 15.199874], [2.774087, 2.06587, 18.231571], [2.763509, 1.905484, 0.072714], [0.09939, 5.986806, 12.173415], [0.075015, 5.95432, 15.199874], [0.10409, 5.987731, 18.215321], [2.864101, 6.05624, 12.105821], [2.886272, 6.034967, 15.199874], [2.888395, 6.04711, 18.251097], [2.87259, 6.188079, 0.068677], [0.193503, 9.938206, 12.122037], [0.174913, 9.907597, 15.199874], [0.178839, 9.922204, 18.234346], [2.750053, 10.11376, 12.102831], [2.795909, 10.028315, 15.199874], [2.782992, 10.037547, 18.251883], [2.761441, 10.112468, 0.079298], [4.309616, 0.048014, 10.5922], [4.302096, 0.042924, 13.685145], [4.312629, 0.040323, 16.714974], [4.306973, 0.080731, 19.811267], [1.593363, 3.911456, 13.692061], [1.601269, 3.912953, 16.714974], [1.539087, 3.861539, 19.661878], [4.265918, 3.98035, 10.81188], [4.220468, 4.055463, 13.7049], [4.222266, 4.033672, 16.714974], [4.299919, 4.01452, 19.599267], [-1.273009, 7.962306, 13.7097], [-1.260979, 7.955615, 16.714974], [-1.233393, 7.966854, 19.728215], [1.47521, 8.17952, 10.733834], [1.367604, 8.08822, 13.688913], [1.360018, 8.076334, 16.714974], [1.36423, 8.110691, 19.752946], [-1.354782, 11.924963, 13.673158], [-1.351342, 11.948964, 16.714974], [-1.355016, 11.90939, 19.760697], [2.980967, 4.06767, 12.229273], [3.008225, 4.09152, 15.199874], [2.996891, 4.074769, 18.187414], [-0.035031, 7.945084, 12.225019], [-0.046938, 7.897767, 15.199874], [-0.034679, 7.925306, 18.211191], [-0.009837, 7.933295, -0.036772], [1.331499, 1.81683, 10.612027], [1.374102, 1.870924, 13.672369], [1.379418, 1.903123, 16.714974], [1.317707, 1.837173, 19.7834], [1.594652, 10.107558, 13.665873], [1.581868, 10.086164, 16.714974], [1.585943, 10.135605, 19.787142], [4.347656, 1.047072, 12.140141], [4.36685, 1.080114, 15.199874], [4.347453, 1.064968, 18.249919], [-1.410116, 10.905322, 12.138476], [-1.405563, 10.909173, 15.199874], [-1.411598, 10.906907, 18.229577], [-1.403783, 10.918834, 0.052466], [0.01612, 4.89082, 10.699508], [0.02084, 4.927113, 13.68141], [0.020794, 4.91453, 16.714974], [0.036113, 4.964738, 19.73327], [2.939197, 7.055559, 13.663737], [2.940493, 7.074757, 16.714974], [2.952467, 7.125144, 19.748666]]}}, "run_times": ["r²SCAN relaxation of a strained layer in the DFT code, 2 runs (20 atoms): 22 to 27 s each on 16 vCPUs (AMD EPYC, Intel Xeon).", "r²SCAN bands and permittivity of a strained layer in the DFT code, 2 runs (20 atoms): 89 to 193 s each on 16 vCPUs (Intel Xeon).", "r²SCAN, HSE06, dielectric-dependent hybrid and spin–orbit levels of a strained layer in the DFT code, 2 runs (20 atoms): 57 to 165 s each on 16 vCPUs (AMD EPYC, Intel Xeon).", "r²SCAN relaxation of the superlattice (140 atoms): 89 s on 16 vCPUs (AMD EPYC)."]}